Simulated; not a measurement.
{"formula": "Y5Ni2Bi", "space_group": "I4/mcm", "property": "surface energy and work function", "of": {"face": "(1 0 1)", "terminations": ["Y, with Y at 0.14 Å and Ni at 0.88 Å beneath it as cut", "Y, with Ni at 0.74 Å beneath it as cut"]}, "method": {"name": "r²SCAN on a slab", "program": "dft", "known_error": "In our r²SCAN tests, work functions were 0.2 eV too low on average and up to 0.7 (37 faces of 16 crystals), and five elements' mean surface energies within 21% of measurement; compounds' are untested."}, "notes": ["The slab has no spin, so any moment that Ni would take up at the face is left out.", "The surface stress is rough: in our test on one face of a metal, it went from 0.8 to 1.9 N/m with the mesh and the thickness.", "The cut parts a slightly buckled plane of atoms, and a face that ends in the whole plane can have very different values.", "The cut breaks 10.0 Y–Ni (2.86 to 3.02 Å), 10.0 Y–Y (3.39 to 3.43 Å), 8.4 Y–Bi (3.31 to 3.36 Å) and 1.7 Ni–Ni (2.88 Å) bonds per nm², for the two new faces together.", "The slab's two sides differ, so its energy and stress are their means, and any pair of numbers is in the order of the terminations.", "The slab is bare and stoichiometric. A learned potential (PET-OMat) chose its cut and starting positions, from which r²SCAN relaxed it, with its middle held. A reconstruction may have been missed, and no other thickness was tried.", "The values leave out spin–orbit coupling."], "caution": "Some of these results are doubtful; see the notes after them.", "values": {"mean_surface_energy_J_per_m2": 1.07, "work_function_eV": [2.64, 2.87], "mean_tensile_surface_stress_averaged_over_directions_N_per_m": 0.6, "outer_atoms_move_out_from_slab_middle_A": [{"Y": -0.08}, {"Y": -0.34}]}, "structure": {"cell": {"a": 7.719, "c": 13.444}, "sites": [["Y", "4c", 0, 0, 0], ["Y", "16l", 0.1554, 0.6554, 0.1343], ["Ni", "8h", 0.3681, 0.8681, 0], ["Bi", "4a", 0, 0, 0.25]], "relaxed_in": "r²SCAN", "starting_structure": "a calculated one from the Materials Project", "slab": {"atoms": 32, "thickness_A": 13.4, "surface_cell": {"a": 7.72, "b": 8.66, "gamma": 116.5}}}, "ground_state": {"method": "r²SCAN", "program": "dft", "energy_above_hull_meV_per_atom": 24, "magnetic_order": "none"}, "notes_on_the_results": {"notes": ["Relaxing moves Y atoms by up to 2.7 Å, so the values are of a face that has rearranged, and may no longer end as it was cut.", "Another cut of this face gives 1.06 J/m²."]}, "run_times": {"this_property": ["The learned potential PET-OMat, first guess at the structure, which DFT may not use (16 atoms): 13 s on 4 vCPUs (AMD EPYC).", "The learned potential PET-OMat, screening and relaxations of candidate slabs, 3 runs (at most 112 atoms): from 62 s (1 face) to 4.2 min (13 faces) on 16 vCPUs, summing to 6.6 min.", "r²SCAN relaxation in a fixed cell, 7 runs (cell with vacuum): from 35 s (32 atoms, 25 k-points, 4 steps) to 3.3 min (32 atoms, 25 k-points, 11 steps) on 16 vCPUs (AMD EPYC), summing to 16 min.", "r²SCAN single point, 13 runs: from 31 s (32 atoms, 49 k-points, cell with vacuum) to 2.6 min (64 atoms, 28 k-points, cell with vacuum) on 16 vCPUs (AMD EPYC), summing to 17 min.", "Together these used 11 vCPU-hours.", "These runs were for 7 cuts of its faces together."]}}